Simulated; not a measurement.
{"film": "amorphous In–Ga–Zn oxide (In:Ga:Zn = 5:1:3)", "defect": "one added H", "method": "Plane-wave PAW DFT in VASP 6.6.1, with the potentials In_d, Ga_d_GW, Zn, O and H, at 450 eV, in a periodic amorphous cell of about 72 metal atoms, made self-consistent at the one k-point (¼, ¼, ¼). Each run begins with a rough one in PBEsol, which in a charged cell gives a BRMIX warning, as it starts from neutral atoms. Every run is a single point at a structure that r²SCAN relaxed in our DFT code, in a cell that a learned potential had quenched. A defect's structure is a minimum from a search about one site. It needn't be the lowest there, nor its charge the stable one. The cell has one defect for about 100 O, and a uniform background cancels any charge. Its O are matched to the perfect film's by the least movement, which also names any vacant site, and a distance from the defect is from the nearest of that site and its H. r²SCAN and LAK are meta-GGAs, and HSE06 is a screened hybrid. A quadrupole coupling, as NMR sees it, is C_Q = eQV_zz/h, where V_zz is the largest principal value in size of the electric field gradient at the nucleus, with the atoms at rest and no spin. η is that tensor's asymmetry, from 0 to 1, and near 1 the sign of C_Q means little. Q is 2.85783 for ²H, −25.58 for ¹⁷O, 772 for ¹¹⁵In, 107 for ⁷¹Ga and 122 for ⁶⁷Zn, in mb (Pyykkö, Mol. Phys. 116, 1328, 2018), the last good to 8%. The cores are frozen, so their polarisation is left out. The atoms described are any H, any hydroxyl's O, the nearest metal to any H on metal and, where electrons are trapped, the nearby metal or pair of metals whose spheres gain most s electrons in r²SCAN. Beside an H, those must also match the metals that hold the electrons in our DFT code. If that leaves no O or no metal, the most changed one is added, which is that within 4 Å whose 1s level the defect moves most, up or down. In, Ga and Zn count as bonded to O within 2.65, 2.35 and 2.5 Å, and to H within 2.45, 2.2 and 2.25, and H to O within 1.3.", "film's_making": "The film is modelled by 6 cubic, periodic and stoichiometric cells of 168 atoms, with no surface and no hydrogen of their own. A learned potential cooled each from a melt, at 10 K/ps from 1,900 to 700 K, at no pressure. 2 more of this film's cells were dropped for beginning to crystallise. r²SCAN relaxed the cells to zero pressure, though a cube keeps a shear stress of about 1 GPa, and aged them: it put a vacancy (neutral, and +2) or a proton at each O, or a hydride beside each metal atom, relaxed, undid that and relaxed again, and kept any form that was over 0.04 eV lower with no O–O or metal–metal bond. A wider search can still find lower ones. A sputtered or ALD film isn't made so, and its structure may differ.", "known_errors": "Against PySCF's r²SCAN with all electrons in 11 small molecules, the gradients at In, Ga and Zn were on average 10 to 12% too small with the usual potentials, and 2 to 4% with semicore ones, which free the next s and p shells. With either they were about 4% too small at O, and 3% too large at H. In four cells of amorphous InGaZnO₄, semicore potentials raised In's by 10%, Ga's by 9% and Zn's by 4%. No value here is corrected for that. In five defects' cells with the usual potentials, a cutoff of 600 eV or four k-points moved an element's in r²SCAN by under 1% on average. No larger cell was tried, and no second code has repeated a film.", "lab_check": "Against seven measured couplings of Zn, Ga and O in crystalline oxides and hydroxides, r²SCAN's median miss was 20%, which misses our bar of 15%, LAK's 20% and HSE06's 18%. r²SCAN's were 20 to 26% too small at three Ga, 43% at the one Zn, and up to 17% too large at three O. With semicore potentials, which we tried afterwards, its median miss was 18%. We found none at In or H, or in a film.", "series": "Quadrupole couplings: added H atoms in amorphous In–Ga–Zn oxide (In:Ga:Zn = 5:1:3)", "cell": {"name": "cell 1, site 163", "atoms_with_no_defect": "In40 Ga8 Zn24 O96", "side_Å": 12.89, "film's_density_g/cm³": 6.31}, "charge": "−1", "hydrogen_is": "a hydroxyl", "atoms_within_4_Å_of_the_defect_or_described_below,_by_their_numbers_in_this_cell,_xyz_in_Å": "H 168: 0.00 0.00 0.00; O 163: 0.63 -0.12 -0.75; O 127: -0.43 0.66 1.53; Zn 57: 1.78 1.51 -0.29; In 3: -0.46 0.76 -2.36; In 18: 1.26 -0.55 2.23; O 119: -0.28 -2.03 2.10; In 19: -2.03 -0.72 2.00; O 99: -2.34 -1.81 0.15; O 136: 0.50 2.57 -1.51; O 152: -2.23 1.54 -1.37; In 20: 2.12 -2.10 -0.77; Zn 66: -0.71 -2.99 0.40; O 100: 2.76 0.88 1.51; Ga 44: -0.60 2.29 2.30; O 128: -1.30 -1.24 -2.80; Zn 69: -1.24 3.13 -0.80; O 124: 0.27 -3.43 -1.18; O 121: 3.52 0.95 -1.10; O 126: -0.94 3.60 1.00; In 36: -3.14 -1.50 -1.79; Zn 71: -3.73 1.19 -0.19", "about_this_form": ["In r²SCAN this form's highest filled level lies over the conduction edge or within 0.3 eV of it, so in a larger cell the band may take its electrons.", "Its H is bonded as at charge +1, and metals nearby trap the two further electrons. Except in Ga-rich films with no In, such forms nearly always lie over their site's form at +1 in HSE06, even with the Fermi level at the conduction edge.", "The film doesn't go back once this defect is undone, so its changes include a lasting rearrangement."], "nuclei": [{"nucleus": "²H of atom 168", "is": "a hydroxyl's H", "neighbours_(and_how_many_O_each_metal_has)": "nearest O at 0.985 and 1.72 Å; its O has Zn at 2.04 Å (5 O), In at 2.13 Å (6 O), In at 2.47 Å (4 O)", "C_Q_MHz": {"r²SCAN": 0.234, "LAK": 0.233, "HSE06": 0.236}, "η": {"r²SCAN": 0.07, "LAK": 0.07, "HSE06": 0.07}}, {"nucleus": "¹⁷O of atom 163", "is": "a hydroxyl's O", "neighbours_(and_how_many_O_each_metal_has)": "Zn at 2.04 Å (5 O), In at 2.13 Å (6 O), In at 2.47 Å (4 O); H at 0.985 Å", "from_the_defect_Å": 0.98, "in_the_perfect_film": "Zn at 1.99 Å (5 O), In at 2.05 Å (5 O), In at 2.09 Å (6 O)", "moved_from_there_Å": 0.33, "in_the_perfect_film_in_r²SCAN": {"C_Q_MHz": 4.25, "η": 0.68}, "C_Q_MHz": {"r²SCAN": -4.65, "LAK": -5.05, "HSE06": -4.69}, "η": {"r²SCAN": 0.46, "LAK": 0.36, "HSE06": 0.47}}, {"nucleus": "¹¹⁵In of atom 20", "is": "a metal with a share of the trapped electrons", "neighbours": "O at 2.26, 2.32, 2.47 and 2.51 Å; nearest metal Ga at 3.12 Å", "from_the_defect_Å": 3.08, "in_the_perfect_film": "O at 2.05, 2.06, 2.14, 2.28 and 2.32 Å; nearest metal Ga at 2.95 Å", "moved_from_there_Å": 0.24, "s_electrons_gained_in_r²SCAN": 0.26, "in_the_perfect_film_in_r²SCAN": {"C_Q_MHz": 310, "η": 0.3}, "C_Q_MHz": {"r²SCAN": -206, "LAK": -220, "HSE06": -217}, "η": {"r²SCAN": 0.44, "LAK": 0.41, "HSE06": 0.43}}], "other_atoms_within_4_Å": {"columns": "the atom (and its neighbours), its distance from the defect in Å, C_Q in MHz in the perfect film in r²SCAN, the same here in r²SCAN, LAK and HSE06, and η here in r²SCAN", "rows": ["O 127 (In2Ga) 1.72 4.04 3.69 3.50 3.82 0.72", "Zn 57 (5 O) 2.35 17.6 15.9 16.2 15.9 0.50", "In 3 (6 O) 2.52 114 -95 -93 -102 0.97", "In 18 (5 O, was 6 O) 2.62 132 139 136 144 0.73", "O 119 (In3Zn) 2.93 -0.90 -1.10 1.00 -1.18 0.90", "In 19 (6 O) 2.93 189 117 115 123 0.72", "O 99 (In3Zn) 2.96 -1.33 -1.64 -1.48 -1.81 0.26", "O 136 (In2Zn2) 3.02 -4.07 3.87 3.66 4.04 0.69", "O 152 (InZn3, was In2Zn2) 3.04 5.40 2.18 2.00 2.32 0.77", "Zn 66 (4 O) 3.10 -16.4 -21.1 -21.5 -22.3 0.36", "O 100 (In2Zn2) 3.26 2.45 3.21 3.00 3.34 0.88", "Ga 44 (4 O) 3.30 18.4 15.3 15.5 16.0 0.92", "O 128 (In4) 3.32 2.63 -2.60 -2.47 -2.70 0.60", "Zn 69 (4 O) 3.46 -14.2 -15.6 -15.8 -16.2 0.50", "O 124 (In3Zn) 3.64 1.99 -2.12 -1.97 -2.26 0.94", "O 121 (In2GaZn) 3.81 -1.11 0.66 0.65 0.71 0.63", "O 126 (InGaZn2) 3.85 -1.98 -2.42 -2.32 -2.51 0.39", "In 36 (5 O, was 6 O) 3.92 150 169 167 178 0.65", "Zn 71 (4 O) 3.92 14.1 24.2 24.7 24.4 0.41"]}, "run_times": ["r²SCAN ground state, with core levels and field gradients, in VASP, 2 runs (168 to 169 atoms): 381 to 720 s each on 16 vCPUs (AMD EPYC, Intel Xeon).", "LAK ground state, with core levels and field gradients, in VASP (169 atoms): 1,064 s on 16 vCPUs (AMD EPYC).", "HSE06 ground state, with core levels and field gradients, in VASP (169 atoms): 2,221 s on 16 vCPUs (AMD EPYC)."]}